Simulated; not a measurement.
{"series": "Grain boundaries in Pd (fcc): the misorientation of the (114) twin, on other planes through [1-10]", "what_changes": "the plane's inclination to (114)", "about": "These values are gathered from the members' own records, and the series may have further members that aren't given here. A pair of members is compared in the methods that have both. The methods disagree on it if two put it in opposite orders, each by more than any stated margin, and it's otherwise too close to tell if one is within that margin. Signs are counted likewise. A percentage is null where the mean size is within the margin. Agreement between methods doesn't show that they're right.", "quantities": [{"quantity": "the boundary's energy, in J/m²", "methods_and_checks": ["DFT at 0 K in the DFT code, on the lowest form that a search with potentials found, but for any that was set aside. The parted faces keep the boundary's repeat, with no larger reconstruction, and may keep part of the boundary. This sort missed its lab check, of clean boundaries in metals. The median of three of our higher-energy boundaries stood for a polycrystal. The energies were measured hot, and ours are at 0 K. Works of separation are unchecked."], "members": [{"member": "0.0°, Σ9 (114)[1-10] symmetric tilt boundary"}, {"member": "35.3°, Σ9 (111)/(-1-15)[1-10] asymmetric tilt boundary"}, {"member": "64.8°, Σ9 (771)/(-5-57)[1-10] asymmetric tilt boundary"}, {"member": "90.0°, Σ9 (221)[1-10] symmetric tilt boundary"}]}, {"quantity": "the work of separation, in J/m²", "methods_and_checks": ["DFT at 0 K in the DFT code, on the lowest form that a search with potentials found, but for any that was set aside. The parted faces keep the boundary's repeat, with no larger reconstruction, and may keep part of the boundary. This sort missed its lab check, of clean boundaries in metals. The median of three of our higher-energy boundaries stood for a polycrystal. The energies were measured hot, and ours are at 0 K. Works of separation are unchecked."], "members": [{"member": "0.0°, Σ9 (114)[1-10] symmetric tilt boundary"}, {"member": "35.3°, Σ9 (111)/(-1-15)[1-10] asymmetric tilt boundary"}, {"member": "64.8°, Σ9 (771)/(-5-57)[1-10] asymmetric tilt boundary"}, {"member": "90.0°, Σ9 (221)[1-10] symmetric tilt boundary"}]}, {"quantity": "the excess volume, in Å³/Å²", "methods_and_checks": ["DFT at 0 K in the DFT code, on the lowest form that a search with potentials found, but for any that was set aside. The parted faces keep the boundary's repeat, with no larger reconstruction, and may keep part of the boundary. This sort missed its lab check, of clean boundaries in metals. The median of three of our higher-energy boundaries stood for a polycrystal. The energies were measured hot, and ours are at 0 K. Works of separation are unchecked."], "members": [{"member": "0.0°, Σ9 (114)[1-10] symmetric tilt boundary"}, {"member": "35.3°, Σ9 (111)/(-1-15)[1-10] asymmetric tilt boundary"}, {"member": "64.8°, Σ9 (771)/(-5-57)[1-10] asymmetric tilt boundary"}, {"member": "90.0°, Σ9 (221)[1-10] symmetric tilt boundary"}]}]}